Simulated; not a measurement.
{"formula": "UOBr4", "space_group": "I4/m", "property": "spin–orbit splittings at the band edges", "method": {"name": "r²SCAN with spin–orbit coupling", "program": "dft", "known_error": "In our tests on 11 semiconductors with no atom heavier than tellurium, r²SCAN's split-off energies were typically 5% under the measured ones (in Carrier and Wei, arXiv:cond-mat/0403409), while its gaps are usually too narrow, and its spin splittings have had only one test against measurement (Sakano et al., arXiv:1205.3005)."}, "notes": ["The bands, and so the gap, were made self-consistent with spin–orbit coupling, with no atom moved.", "The crystal has an inversion, which with time reversal keeps every level twofold, so no band's spins are split.", "Coordinates of k are in the reciprocal axes of the conventional cell.", "The remaining notes are on the crystal's structure and ground state.", "Where empty 5f levels set the gap, that in r²SCAN+rVV10 can be far narrower than a hybrid functional's, and we haven't tested it against measurement.", "With spin–orbit coupling a gap in r²SCAN+rVV10 is usually too narrow, so it needn't be nearer the real one than the gap without."], "values": {"r²SCAN_gap_without_the_coupling_eV": 1.08, "r²SCAN_gap_with_the_coupling_eV": 0.84, "valence_top_at": "Γ", "conduction_bottom_at": "zone-boundary point k = (0.5, 0.5, 0.5)", "valence_spin_splitting_meV": 0, "valence_spin_splitting_coefficient_α_eV_Å": 0, "conduction_spin_splitting_meV": 0, "conduction_spin_splitting_coefficient_α_eV_Å": 0}, "structure": {"cell": {"a": 9.433, "c": 4.08}, "sites": [["U", "2a", 0, 0, 0], ["O", "2b", 0, 0, 0.5], ["Br", "8h", 0.0729, 0.2694, 0]], "relaxed_in": "r²SCAN+rVV10", "starting_structure": "a calculated one, made by putting other elements into a structure from the Materials Project or the Crystallography Open Database and relaxing it with the learned potential PET-OMat"}, "ground_state": {"method": "r²SCAN+rVV10", "program": "dft", "energy_above_hull_meV_per_atom": 9, "magnetic_order": "none"}, "notes_on_the_results": {"notes": ["Without the coupling, neither edge is a threefold level that lies clear of the other bands, so no split-off energy is given."]}, "run_times": {"this_property": ["r²SCAN single point, 2 runs (6 atoms): 5 s (48 k-points) and 6 s (192 k-points) on 4 vCPUs (AMD EPYC).", "r²SCAN single point with band energies, 2 runs (6 atoms, 48 k-points): 6 s (bands at 28 k-points) and 8 s (bands at 61 k-points) on 4 vCPUs (AMD EPYC).", "r²SCAN+SOC single point with band energies (6 atoms, 48 k-points, with a search for the band edges over many further k-points): 5 s on 16 vCPUs (AMD EPYC).", "Together these used 3.0 vCPU-minutes."]}}